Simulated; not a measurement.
{"formula": "Sr5Bi2Sb2", "space_group": "Cmce", "property": "effective masses", "method": {"name": "r²SCAN+rVV10 without spin–orbit coupling or phonons, as the bare bands' conductivity masses, averaged over each edge's carriers at 300 K", "program": "The DFT code and BoltzTraP2 26.3.1", "known_error": "Our tests don't cover masses that fail their checks, or that are from a gap under 0.1 eV."}, "notes": ["The remaining notes are on the crystal's structure and ground state.", "Without spin–orbit coupling, the gap in r²SCAN+rVV10 of a compound of Pb, Bi or Po can be far wider than the real one, as it is in PbTe and Bi₂Te₃."], "caution": "Some of these results are doubtful; see the notes after them.", "structure": {"cell": {"a": 17.157, "b": 8.697, "c": 8.717}, "sites": [["Sr", "4a", 0, 0, 0], ["Sr", "16g", 0.1443, 0.1685, 0.3347], ["Bi", "8d", 0.199, 0, 0], ["Sb", "8f", 0, 0.1178, 0.6181]], "relaxed_in": "r²SCAN+rVV10", "starting_structure": "a calculated one from the Alexandria database"}, "values": {"electron_mass_mₑ": null, "hole_mass_mₑ": null}, "ground_state": {"method": "r²SCAN+rVV10", "program": "dft", "energy_above_hull_meV_per_atom": 8, "magnetic_order": "none"}, "notes_on_the_results": {"notes": ["Carrier masses, by BoltzTraP2 on the DFT code's bands in r²SCAN+rVV10 without spin–orbit coupling, whose gap is 0.07 eV. They are averaged over the carriers in all of a band edge's valleys at 300 K, with one relaxation time. Below, k is in the reciprocal axes of the conventional cell. The figures in these notes are only a guide, and aren't given as values.", "Electrons, whose edge lies at a point near k = (0, 0, 0.46): 0.51 mₑ along c, 0.69 along b and 3.81 along a, with a harmonic mean of 0.81. Their density-of-states mass, with all bands and valleys, is 3.06 mₑ. At the edge's own wavevector, the next band lies 0.05 eV higher. Among the states within 0.1 eV of the edge, that vertical distance falls to zero.", "Holes, whose edge lies at the zone-boundary point k = (1, 0, 0): 0.33 mₑ along c, 0.58 along b and 5.19 along a, with a harmonic mean of 0.60. Their density-of-states mass, with all bands and valleys, is 0.90 mₑ. At the edge's own wavevector, the next band lies 0.56 eV lower. Among the states within 0.1 eV of the edge, that vertical distance falls to about 0.35 eV.", "With a gap under 0.1 eV the masses are unsure, since a slight error in the levels could close it, or change a light mass greatly.", "The remaining notes are on the crystal's structure and ground state.", "Spin–orbit coupling takes the ground state's density of states at the Fermi level from 0.00 to 0.25 per eV per atom."]}, "run_times": {"this_property": ["r²SCAN+rVV10 single point with band energies, 6 runs (18 atoms, 36 k-points): from 22 s (bands at 153 k-points) to 2.6 min (bands at 320 k-points) on 16 vCPUs, summing to 7.9 min.", "r²SCAN+rVV10 single point with band energies (18 atoms, 36 k-points, bands at 1 k-point): 27 s on 4 vCPUs (Intel Xeon).", "BoltzTraP2, band interpolation and Boltzmann transport (18 atoms, 4 bands, 651 irreducible k-points): 11 s on 4 vCPUs (AMD EPYC).", "Together these used 2.2 vCPU-hours."]}}